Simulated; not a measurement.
{"formula": "LaPd4In2Ga", "space_group": "R-3m", "property": "relaxed structure and formation energy", "method": {"name": "r²SCAN", "program": "dft", "known_error": "On alloys and other crystals with few anions or none in our tests, it missed measured formation enthalpies by 0.05 eV per atom and volumes by 1.5% on average. Its competing phases and elements may have used any of our builds. Put on one zero, their energies agreed within 0.13 meV per atom in nine of ten, but about one magnetic run in fifty ended in another state."}, "notes": ["A learned potential took the relaxation's first steps, and DFT finished it. No distortion of lower symmetry was looked for, except any that an order of spins or orbitals brings, so the crystal may be unstable against one.", "The hull is built from a list of measured and predicted phases of these elements, in the same method. Most of those were relaxed by a learned potential and then loosely by DFT, which in a few left the potential's cell as it was.", "In our tests the cohesive energies of 22 transition metals missed by 0.4 eV per atom on average, and a compound carries its elements' errors in proportion.", "The states at the Fermi level are averaged over about 0.1 eV.", "A label such as Pd1 counts that element's sites, in the structure's order.", "Our list of phases has no other structure of this formula, so none was compared."], "structure": {"cell": {"a": 4.501, "c": 26.623}, "sites": [["La", "3a", 0, 0, 0], ["Pd", "6c", 0, 0, 0.137], ["Pd", "6c", 0, 0, 0.4043], ["In", "6c", 0, 0, 0.2419], ["Ga", "3b", 0, 0, 0.5]], "relaxed_in": "r²SCAN", "before_relaxation": {"source": "a calculated one from the Alexandria database", "space_group": "R-3m", "cell": {"a": 4.548, "c": 26.545}, "sites": [["La", "3a", 0, 0, 0], ["Pd", "6c", 0, 0, 0.1361], ["Pd", "6c", 0, 0, 0.4025], ["In", "6c", 0, 0, 0.2429], ["Ga", "3b", 0, 0, 0.5]]}}, "values": {"formation_energy_eV_per_atom": -0.687, "energy_above_hull_meV_per_atom": 83, "cohesive_energy_eV_per_atom": 4.18, "band_gap_eV": 0.0, "states_at_fermi_level_per_eV_per_atom": 0.48, "unenhanced_sommerfeld_coefficient_mJ_per_K2_per_mol_of_atoms": 1.14, "density_g_per_cm3": 9.21, "volume_Å3_per_atom": 19.47, "magnetic_order": "none", "dimensions_of_bonding": 3, "is_polar": false, "nearest_neighbours_Å": {"Pd–Ga": 2.55, "Pd–In": 2.65, "La–Pd": 3.21}, "neighbours": {"La": "8 Pd (6 at 3.21 and 2 at 3.65 Å) and 6 In at 3.56 Å", "Pd1": "3 Ga at 2.72 Å, 4 In (1 at 2.79 and 3 at 2.87 Å), 6 Pd (3 at 3.04 and 3 at 3.14 Å) and 1 La at 3.65 Å", "Pd2": "1 Ga at 2.55 Å, 3 In at 2.65 Å, 3 Pd at 3.14 Å and 3 La at 3.21 Å", "In": "7 Pd (3 at 2.65, 1 at 2.79 and 3 at 2.87 Å), 3 Ga at 3.28 Å and 3 La at 3.56 Å", "Ga": "8 Pd (2 at 2.55 and 6 at 2.72 Å) [cube]"}, "lowest_mixture_of_other_formulas": [{"formula": "LaPd3In2", "space_group": "Pnma", "share_of_atoms": 0.539, "formation_energy_eV_per_atom": -0.795, "structure_is_by_analogy": true}, {"formula": "LaPd6Ga4", "space_group": "P-6m2", "share_of_atoms": 0.344, "formation_energy_eV_per_atom": -0.795, "structure_is_from": "Alexandria"}, {"formula": "Pd2In3", "space_group": "P-3m1", "share_of_atoms": 0.083, "formation_energy_eV_per_atom": -0.556, "structure_is_from": "the Materials Project"}, {"formula": "La4Pd10In21", "space_group": "C2/m", "share_of_atoms": 0.034, "formation_energy_eV_per_atom": -0.649, "structure_is_from": "the Materials Project"}], "energy_above_that_mixture_meV_per_atom": 83}, "notes_on_the_results": {"notes": ["The formation energy is relative to double hcp La, fcc Pd (ferromagnetic in r²SCAN, unlike the real metal; the moments lower that metal by about 10 meV per Pd atom), tetragonal In and α-Ga.", "No lower state came from starting with parallel spins."]}, "run_times": {"relaxation_and_ground_state": ["The learned potential PET-MAD, first guess at the structure, which DFT may not use (8 atoms): 17 s on 4 vCPUs (AMD EPYC).", "r²SCAN single point, 5 runs (8 atoms): from 8 s (256 k-points, light settings) to 15 s (722 k-points) on 4 vCPUs (AMD EPYC), summing to 58 s.", "r²SCAN relaxation (8 atoms, 256 k-points, 6 steps): 22 s on 4 vCPUs (AMD EPYC).", "r²SCAN relaxation (8 atoms, 722 k-points, 4 steps): 10 s on 16 vCPUs (AMD EPYC).", "r²SCAN single point with band energies (8 atoms, 338 k-points, bands at 156 k-points): 10 s on 16 vCPUs (AMD EPYC).", "Together these used 12 vCPU-minutes."]}}